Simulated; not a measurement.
{"formula": "Tl2UF6", "space_group": "Immm", "property": "electric field gradients and quadrupole couplings", "method": {"name": "r²SCAN+U (U = 1 eV on uranium)", "program": "dft", "known_error": "In our tests on 74 crystals, none a known magnet or with a U, 83 quadrupole couplings lay typically 10% from the measured ones, but small ones can be far off, and in four salts with nearly degenerate d orbitals Fe's Mössbauer splittings were mostly 1.6 to 3 times too large."}, "notes": ["The gradients are for atoms at rest. Vzz is the tensor's principal value of largest size. A site's number counts its element's sites in the structure's order.", "Spin–orbit coupling is left out, which can move the gradients at and beside Tl and U. In our tests it moved some heavy elements' by next to nothing, and Bi's in Bi₂Se₃ by over half.", "We haven't compared a gradient at Tl with measurement, so the known error doesn't cover it.", "The gradients are those of the magnetic state, whose order, uneven filling of the orbitals or slight distortion can give a site a gradient or an asymmetry that the structure's symmetry forbids. Where it makes a site's atoms differ, the largest is given.", "The remaining notes are on the crystal's structure and ground state.", "The ground state's moments on uranium are the spins alone, without the orbital moments that spin–orbit coupling brings. The real moments on uranium, and their order, may be quite different, or they may vanish.", "In our tests on UO₂, CeO₂ and CeF₃, the gap in r²SCAN+U was about 1 to 3 eV too narrow (against the measured gaps in Chen and Kaltsoyannis, J. Phys. Chem. C 126, 11426, 2022; Lukens et al., Chemical Science, 2023; and Itoh et al., Journal of Luminescence, 2009).", "With spin–orbit coupling a gap in r²SCAN+U is usually too narrow, so it needn't be nearer the real one than the gap without.", "r²SCAN+U can choose the wrong magnetic order, or give one to a crystal that really has none."], "caution": "Some of these results are doubtful; see the notes after them.", "values": {"sites": {"Tl": {"Vzz_1e21_V_per_m2": -3.45, "asymmetry": 0.91}, "U": {"Vzz_1e21_V_per_m2": null}, "F1": {"Vzz_1e21_V_per_m2": 3.61, "asymmetry": 0.57, "Vzz_axis": "along a"}, "F2": {"Vzz_1e21_V_per_m2": 2.93, "asymmetry": 0.19, "Vzz_axis": "towards a neighbouring U"}}}, "structure": {"cell": {"a": 4.147, "b": 6.436, "c": 12.829}, "sites": [["Tl", "4i", 0, 0, 0.3336], ["U", "2a", 0, 0, 0], ["F", "4h", 0, 0.309, 0.5], ["F", "8l", 0, 0.2164, 0.1341]], "relaxed_in": "r²SCAN+U (U = 1 eV on uranium)", "starting_structure": "a calculated one, made by putting other elements into a structure from the Materials Project or the Crystallography Open Database and relaxing it with the learned potential PET-OMat"}, "ground_state": {"method": "r²SCAN+U", "program": "dft", "energy_above_hull_meV_per_atom": 6, "magnetic_order": "ferromagnetic", "kind_of_order_is_decided_in_this_method": false}, "notes_on_the_results": {"notes": ["In 10²¹ V/m², Vzz comes out as −16.4 (asymmetry 0.87) at U. That isn't given as a value, since the f shell may be partly filled, and this calculation can't be relied on for which of its orbitals are filled.", "By Löwdin's projections, F1's p orbital along the axis of Vzz holds 1.82 electrons, and the two across it 1.88 each on average; F2's p orbital along the axis of Vzz holds 1.81 electrons, and the two across it 1.87 each on average. These counts move charge from anions to cations, so they compare only between sites with like neighbours, and to about 0.03 electron. In our tests an imbalance of under 0.2 electron followed the gradient poorly.", "Where the asymmetry is near 1, Vzz's sign and axis say little.", "The remaining notes are on the crystal's structure and ground state.", "The magnetic order is undecided, since the lowest states are too close to rank with confidence.", "The electrons with a U may settle in several states, and this is the lowest that a search found in this cell."]}, "run_times": {"this_property": ["r²SCAN+U single point with electric field gradients (9 atoms, 240 k-points, spin-polarised): 36 s on 4 vCPUs (AMD EPYC).", "r²SCAN+U single point (9 atoms, 240 k-points, spin-polarised): 41 s on 4 vCPUs (AMD EPYC).", "Together these used 5.1 vCPU-minutes."]}}